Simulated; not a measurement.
{"formula": "Gd2Mo4O15", "space_group": "P-1", "property": "magnetic ground state among collinear orders", "method": {"name": "r²SCAN", "program": "dft", "known_error": "On compounds whose moments are Gd's in our tests, it told rightly whether a magnet has a net moment or is an antiferromagnet in 74 of 88, and gave a net moment to 14 of the 68 antiferromagnets. Its competing phases and elements may have used one too. Put on one zero, their energies agreed within 0.13 meV per atom in nine of ten, but about one magnetic run in fifty ended in another state."}, "notes": ["The moments are spins alone, and a site's is that within a sphere whose radius is about 0.4 of its atom's shortest bond.", "A label such as Gd1 counts that element's sites, in the structure's order.", "The gap in r²SCAN is typically 20 to 30% too narrow, by our tests."], "caution": "Some of these results are doubtful; see the notes after them.", "structure": {"cell": {"a": 9.344, "b": 10.924, "c": 11.472, "alpha": 104.42, "beta": 109.26, "gamma": 108.98}, "sites": [["Gd", "2i", 0.2142, 0.5561, 0.5894], ["Gd", "2i", 0.2355, 0.7239, 0.1754], ["Gd", "2i", 0.3358, 0.1598, 0.7981], ["Mo", "2i", 0.0664, 0.3687, 0.2023], ["Mo", "2i", 0.0859, 0.8115, 0.4473], ["Mo", "2i", 0.0885, 0.032, 0.1818], ["Mo", "2i", 0.2666, 0.4823, 0.9188], ["Mo", "2i", 0.4153, 0.2771, 0.5187], ["Mo", "2i", 0.4765, 0.0654, 0.1337], ["O", "1a", 0, 0, 0], ["O", "2i", 0.0301, 0.4349, 0.3419], ["O", "2i", 0.0339, 0.6594, 0.4881], ["O", "2i", 0.0529, 0.4204, 0.8865], ["O", "2i", 0.0954, 0.0049, 0.8013], ["O", "2i", 0.1034, 0.1993, 0.666], ["O", "2i", 0.1085, 0.8783, 0.1671], ["O", "2i", 0.1199, 0.7132, 0.9491], ["O", "2i", 0.1485, 0.2452, 0.2251], ["O", "2i", 0.1892, 0.9655, 0.5939], ["O", "2i", 0.2197, 0.51, 0.1984], ["O", "2i", 0.2271, 0.8078, 0.3774], ["O", "2i", 0.2453, 0.1178, 0.3807], ["O", "2i", 0.2896, 0.5169, 0.7825], ["O", "2i", 0.3259, 0.1103, 0.1653], ["O", "2i", 0.3344, 0.3545, 0.9448], ["O", "2i", 0.3324, 0.786, 0.7524], ["O", "2i", 0.3409, 0.4035, 0.5474], ["O", "2i", 0.3836, 0.6447, 0.0655], ["O", "2i", 0.4156, 0.0596, 0.9602], ["O", "2i", 0.4159, 0.6649, 0.5213], ["O", "2i", 0.4535, 0.9268, 0.198], ["O", "2i", 0.4739, 0.2353, 0.6619]], "relaxed_in": "r²SCAN", "starting_structure": "a measured one from the Crystallography Open Database"}, "values": {"magnetic_order": "antiferromagnetic", "kind_of_order_is_decided_in_this_method": false, "net_moment_μB_per_formula_unit": 0.0, "site_moments_μB": {"Gd1": [6.87, -6.87], "Gd2": [6.87, -6.87], "Gd3": [6.88, -6.88]}, "list_of_orders": [{"order": "spins opposed in all of the Gd1–Gd1 pairs at 3.45 Å, none of the Gd2–Gd2 pairs at 4.90 Å, all of the Gd1–Gd3 pairs at 5.69 Å and none at 6.00 Å", "energy_meV_per_magnetic_atom": -0.3}, {"order": "spins opposed in all of the Gd1–Gd1 pairs at 3.45 Å, none of the Gd2–Gd2 pairs at 4.90 Å, none of the Gd1–Gd3 pairs at 5.69 Å and none at 6.00 Å", "energy_meV_per_magnetic_atom": -0.3}, {"order": "spins opposed in all of the Gd1–Gd1 pairs at 3.45 Å, all of the Gd2–Gd2 pairs at 4.90 Å, none of the Gd1–Gd3 pairs at 5.69 Å and all at 6.00 Å", "energy_meV_per_magnetic_atom": -0.3}, {"order": "the ground state's order (spins opposed in all of the Gd1–Gd1 pairs at 3.45 Å, all of the Gd2–Gd2 pairs at 4.90 Å, all of the Gd1–Gd3 pairs at 5.69 Å and all at 6.00 Å)", "energy_meV_per_magnetic_atom": -0.2}, {"order": "parallel spins", "energy_meV_per_magnetic_atom": 0}]}, "ground_state": {"method": "r²SCAN", "program": "dft", "energy_above_hull_meV_per_atom": 0}, "notes_on_the_results": {"notes": ["By their coarse meshes of k-points, the list's energies can be several meV off.", "The lowest orders that were compared lie within 1 meV per magnetic atom of each other, so in this method the crystal would order only below about 10 K, if at all, unless other pairs of spins couple more strongly.", "The magnetic order is undecided, since the lowest states are too close to rank with confidence. One of them has a net moment of 4.7 μB per formula unit, and the values are for another. Spins are opposed in all of the Gd1–Gd1 pairs at 3.45 Å and in all of the Gd2–Gd3 pairs at 3.67 Å. The spins form alternating (1 1 −1) layers, 2.8 to 3.0 Å apart.", "This is the lowest state found from 40 collinear starts. The list's distances and energies, per Gd, are from rougher runs with fewer k-points, on the structure relaxed from parallel spins. With the full k-points, and relaxed only where that promised a gain, this state lies 0.2 meV per Gd below parallel spins. Relaxing this order promised next to no gain, so its structure is the one to which the parallel start relaxed. The list leaves out further states, from −0.3 up."]}}